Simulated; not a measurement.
{"formula": "La5InGa2", "space_group": "I4/mcm", "property": "a calculation that gave no result", "of": {"calculation": "magnetocrystalline anisotropy", "settings": {"functional": "r2SCAN", "self-consistent": false}}, "method": {"name": "magnetocrystalline anisotropy, for the crystal as relaxed in r²SCAN", "program": "dft"}, "caution": "The crystal's structure or ground state is in some doubt; see the notes after the results.", "structure": {"cell": {"a": 8.259, "c": 14.787}, "sites": [["La", "4c", 0, 0, 0], ["La", "16l", 0.1737, 0.6737, 0.1461], ["In", "4a", 0, 0, 0.25], ["Ga", "8h", 0.3844, 0.8844, 0]], "relaxed_in": "r²SCAN", "starting_structure": "a calculated one from the Alexandria database"}, "ground_state": {"method": "r²SCAN", "program": "dft", "energy_above_hull_meV_per_atom": 7, "magnetic_order": "ferromagnetic", "kind_of_order_is_decided_in_this_method": false}, "notes_on_the_results": {"notes": ["The anisotropy is not settled, since the spins' response to spin–orbit coupling could not be solved.", "The remaining notes are on the crystal's structure and ground state.", "DFT often gives a metal weak moments that the real one lacks, so this one's may not be real."]}, "run_times": {"this_calculation": ["r²SCAN single point with force-theorem magnetic anisotropy, stopped by an error (16 atoms, 75 k-points, spin-polarised): 69 s on 16 vCPUs (AMD EPYC)."]}}